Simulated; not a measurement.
{"series": "Gases splitting across Si–C in hydrogenated amorphous silicon carbonitride (SiCN:H) with 21% H", "what_changes": "the gas", "about": "These values are gathered from the members' own records, and the series may have further members that aren't given here. A pair of members is compared in the methods that have both. The methods disagree on it if two put it in opposite orders, each by more than any stated margin, and it's otherwise too close to tell if one is within that margin. Signs are counted likewise. A percentage is null where the mean size is within the margin. Agreement between methods doesn't show that they're right.", "quantities": [{"quantity": "the lowest top over the free gas, in eV", "methods_and_checks": ["Plane-wave PAW DFT in VASP 6.6.1, at Γ, in periodic amorphous cells with no surface, which a learned potential quenched or annealed and DFT relaxed. The learned potential PET-MAD searched the bonds, and r²SCAN+rVV10 repeated a few. The other methods are single points at its structures. A molecule H–Y splits across a bond M–X, to give M–Y and X–H. It reacts, with no second one to help it, and energies have no zero-point term. A top is a path's highest saddle, and its barrier counts from the lowest minimum found before it, inside the film. A lowest value is among the few bonds that DFT repeated, and a typical one is a mean over about three near the potential's median. Energies over the free gas include the strain of making room in a cell of fixed volume, which a surface would spare, and which can outweigh the bonds' own energies in a dense film or for a large molecule. At a metal, Y usually ends among several cations, of which M is only one and needn't be the nearest, so a film's different bonds can give much the same products. In a silicate X may have no second Si, so that the reaction there cuts no bridge between two Si. These reactions missed our thin check against measurements: the lowest energies of reaction were about 1.1 eV (530%) too low, the measured ones lay between our lowest and typical ones, and one of three orders was wrong. In small molecules all four functionals put such tops about 0.2 eV (15%) under CCSD(T)'s, so their agreement doesn't bound the error. A typical value is also unsure by about 0.2 eV (11 to 27%), from the choice of bonds. In films with a metal, a harder search moved values by up to 0.4 eV (about half their size), and a large molecule's typical ones by far more."], "agreement": {"margin": 0.1, "all methods": {"on_each_pair's_order": {"agree": 7, "disagree": 1, "too_close_to_tell": 2}}, "r²SCAN against r²SCAN+rVV10": {"on_each_pair's_order": {"agree": 9, "disagree": 0, "too_close_to_tell": 1}, "mean_difference": 0.22, "mean_absolute_difference_as_percent_of_the_mean_size": 46.6}, "rev-vdW-DF2 against r²SCAN+rVV10": {"on_each_pair's_order": {"agree": 8, "disagree": 0, "too_close_to_tell": 2}, "mean_difference": 0.112, "mean_absolute_difference_as_percent_of_the_mean_size": 23.7}, "PBE0-D3(BJ) against r²SCAN+rVV10": {"on_each_pair's_order": {"agree": 8, "disagree": 1, "too_close_to_tell": 1}, "mean_difference": -0.012, "mean_absolute_difference_as_percent_of_the_mean_size": 18.6}}}, {"quantity": "the barrier at the bond with the lowest top, in eV", "methods_and_checks": ["Plane-wave PAW DFT in VASP 6.6.1, at Γ, in periodic amorphous cells with no surface, which a learned potential quenched or annealed and DFT relaxed. The learned potential PET-MAD searched the bonds, and r²SCAN+rVV10 repeated a few. The other methods are single points at its structures. A molecule H–Y splits across a bond M–X, to give M–Y and X–H. It reacts, with no second one to help it, and energies have no zero-point term. A top is a path's highest saddle, and its barrier counts from the lowest minimum found before it, inside the film. A lowest value is among the few bonds that DFT repeated, and a typical one is a mean over about three near the potential's median. Energies over the free gas include the strain of making room in a cell of fixed volume, which a surface would spare, and which can outweigh the bonds' own energies in a dense film or for a large molecule. At a metal, Y usually ends among several cations, of which M is only one and needn't be the nearest, so a film's different bonds can give much the same products. In a silicate X may have no second Si, so that the reaction there cuts no bridge between two Si. These reactions missed our thin check against measurements: the lowest energies of reaction were about 1.1 eV (530%) too low, the measured ones lay between our lowest and typical ones, and one of three orders was wrong. In small molecules all four functionals put such tops about 0.2 eV (15%) under CCSD(T)'s, so their agreement doesn't bound the error. A typical value is also unsure by about 0.2 eV (11 to 27%), from the choice of bonds. In films with a metal, a harder search moved values by up to 0.4 eV (about half their size), and a large molecule's typical ones by far more."], "agreement": {"margin": 0.1, "all methods": {"on_each_pair's_order": {"agree": 9, "disagree": 0, "too_close_to_tell": 1}}, "r²SCAN against r²SCAN+rVV10": {"on_each_pair's_order": {"agree": 9, "disagree": 0, "too_close_to_tell": 1}, "mean_difference": -0.006, "mean_absolute_difference_as_percent_of_the_mean_size": 2.2}, "rev-vdW-DF2 against r²SCAN+rVV10": {"on_each_pair's_order": {"agree": 9, "disagree": 0, "too_close_to_tell": 1}, "mean_difference": 0.05, "mean_absolute_difference_as_percent_of_the_mean_size": 6.2}, "PBE0-D3(BJ) against r²SCAN+rVV10": {"on_each_pair's_order": {"agree": 9, "disagree": 0, "too_close_to_tell": 1}, "mean_difference": -0.022, "mean_absolute_difference_as_percent_of_the_mean_size": 7.1}}}, {"quantity": "the lowest energy of reaction, in eV", "methods_and_checks": ["Plane-wave PAW DFT in VASP 6.6.1, at Γ, in periodic amorphous cells with no surface, which a learned potential quenched or annealed and DFT relaxed. The learned potential PET-MAD searched the bonds, and r²SCAN+rVV10 repeated a few. The other methods are single points at its structures. A molecule H–Y splits across a bond M–X, to give M–Y and X–H. It reacts, with no second one to help it, and energies have no zero-point term. A top is a path's highest saddle, and its barrier counts from the lowest minimum found before it, inside the film. A lowest value is among the few bonds that DFT repeated, and a typical one is a mean over about three near the potential's median. Energies over the free gas include the strain of making room in a cell of fixed volume, which a surface would spare, and which can outweigh the bonds' own energies in a dense film or for a large molecule. At a metal, Y usually ends among several cations, of which M is only one and needn't be the nearest, so a film's different bonds can give much the same products. In a silicate X may have no second Si, so that the reaction there cuts no bridge between two Si. These reactions missed our thin check against measurements: the lowest energies of reaction were about 1.1 eV (530%) too low, the measured ones lay between our lowest and typical ones, and one of three orders was wrong. In small molecules all four functionals put such tops about 0.2 eV (15%) under CCSD(T)'s, so their agreement doesn't bound the error. A typical value is also unsure by about 0.2 eV (11 to 27%), from the choice of bonds. In films with a metal, a harder search moved values by up to 0.4 eV (about half their size), and a large molecule's typical ones by far more."], "agreement": {"margin": 0.1, "all methods": {"on_each_pair's_order": {"agree": 8, "disagree": 0, "too_close_to_tell": 2}}, "r²SCAN against r²SCAN+rVV10": {"on_each_pair's_order": {"agree": 10, "disagree": 0}, "mean_difference": 0.208, "mean_absolute_difference_as_percent_of_the_mean_size": 12.8}, "rev-vdW-DF2 against r²SCAN+rVV10": {"on_each_pair's_order": {"agree": 9, "disagree": 0, "too_close_to_tell": 1}, "mean_difference": 0.232, "mean_absolute_difference_as_percent_of_the_mean_size": 14.3}, "PBE0-D3(BJ) against r²SCAN+rVV10": {"on_each_pair's_order": {"agree": 9, "disagree": 0, "too_close_to_tell": 1}, "mean_difference": -0.054, "mean_absolute_difference_as_percent_of_the_mean_size": 11.0}}}, {"quantity": "a typical top over the free gas, in eV", "methods_and_checks": ["Plane-wave PAW DFT in VASP 6.6.1, at Γ, in periodic amorphous cells with no surface, which a learned potential quenched or annealed and DFT relaxed. The learned potential PET-MAD searched the bonds, and r²SCAN+rVV10 repeated a few. The other methods are single points at its structures. A molecule H–Y splits across a bond M–X, to give M–Y and X–H. It reacts, with no second one to help it, and energies have no zero-point term. A top is a path's highest saddle, and its barrier counts from the lowest minimum found before it, inside the film. A lowest value is among the few bonds that DFT repeated, and a typical one is a mean over about three near the potential's median. Energies over the free gas include the strain of making room in a cell of fixed volume, which a surface would spare, and which can outweigh the bonds' own energies in a dense film or for a large molecule. At a metal, Y usually ends among several cations, of which M is only one and needn't be the nearest, so a film's different bonds can give much the same products. In a silicate X may have no second Si, so that the reaction there cuts no bridge between two Si. These reactions missed our thin check against measurements: the lowest energies of reaction were about 1.1 eV (530%) too low, the measured ones lay between our lowest and typical ones, and one of three orders was wrong. In small molecules all four functionals put such tops about 0.2 eV (15%) under CCSD(T)'s, so their agreement doesn't bound the error. A typical value is also unsure by about 0.2 eV (11 to 27%), from the choice of bonds. In films with a metal, a harder search moved values by up to 0.4 eV (about half their size), and a large molecule's typical ones by far more."], "agreement": {"margin": 0.1, "all methods": {"on_each_pair's_order": {"agree": 6, "disagree": 0}}, "r²SCAN against r²SCAN+rVV10": {"on_each_pair's_order": {"agree": 6, "disagree": 0}, "mean_difference": 0.193, "mean_absolute_difference_as_percent_of_the_mean_size": 10.6}, "rev-vdW-DF2 against r²SCAN+rVV10": {"on_each_pair's_order": {"agree": 6, "disagree": 0}, "mean_difference": 0.0775, "mean_absolute_difference_as_percent_of_the_mean_size": 4.3}, "PBE0-D3(BJ) against r²SCAN+rVV10": {"on_each_pair's_order": {"agree": 6, "disagree": 0}, "mean_difference": -0.025, "mean_absolute_difference_as_percent_of_the_mean_size": 5.5}}}, {"quantity": "a typical barrier, in eV"}, {"quantity": "a typical energy of reaction, in eV", "methods_and_checks": ["Plane-wave PAW DFT in VASP 6.6.1, at Γ, in periodic amorphous cells with no surface, which a learned potential quenched or annealed and DFT relaxed. The learned potential PET-MAD searched the bonds, and r²SCAN+rVV10 repeated a few. The other methods are single points at its structures. A molecule H–Y splits across a bond M–X, to give M–Y and X–H. It reacts, with no second one to help it, and energies have no zero-point term. A top is a path's highest saddle, and its barrier counts from the lowest minimum found before it, inside the film. A lowest value is among the few bonds that DFT repeated, and a typical one is a mean over about three near the potential's median. Energies over the free gas include the strain of making room in a cell of fixed volume, which a surface would spare, and which can outweigh the bonds' own energies in a dense film or for a large molecule. At a metal, Y usually ends among several cations, of which M is only one and needn't be the nearest, so a film's different bonds can give much the same products. In a silicate X may have no second Si, so that the reaction there cuts no bridge between two Si. These reactions missed our thin check against measurements: the lowest energies of reaction were about 1.1 eV (530%) too low, the measured ones lay between our lowest and typical ones, and one of three orders was wrong. In small molecules all four functionals put such tops about 0.2 eV (15%) under CCSD(T)'s, so their agreement doesn't bound the error. A typical value is also unsure by about 0.2 eV (11 to 27%), from the choice of bonds. In films with a metal, a harder search moved values by up to 0.4 eV (about half their size), and a large molecule's typical ones by far more."], "agreement": {"margin": 0.1, "all methods": {"on_each_pair's_order": {"agree": 9, "disagree": 0, "too_close_to_tell": 1}}, "r²SCAN against r²SCAN+rVV10": {"on_each_pair's_order": {"agree": 10, "disagree": 0}, "mean_difference": 0.2, "mean_absolute_difference_as_percent_of_the_mean_size": 29.0}, "rev-vdW-DF2 against r²SCAN+rVV10": {"on_each_pair's_order": {"agree": 10, "disagree": 0}, "mean_difference": 0.198, "mean_absolute_difference_as_percent_of_the_mean_size": 28.7}, "PBE0-D3(BJ) against r²SCAN+rVV10": {"on_each_pair's_order": {"agree": 9, "disagree": 0, "too_close_to_tell": 1}, "mean_difference": -0.098, "mean_absolute_difference_as_percent_of_the_mean_size": 20.0}}}]}